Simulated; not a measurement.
{"formula": "Pt6CuIn", "space_group": "P4/mmm", "property": "plasma frequency and Fermi velocity", "method": {"name": "r²SCAN", "program": "The DFT code and BoltzTraP2 26.3.1", "known_error": "In our tests on 28 metals, its plasma frequencies missed the measured ones by 13% in the median and were mostly too high, most of all in the magnets Fe and FeSn, at 1.7 and 2.6 times the measured."}, "notes": ["BoltzTraP2 interpolated the bands from 405 irreducible k-points. The sums over the Fermi surface are at 300 K, without spin–orbit coupling. The plasma frequency is Drude's, unscreened. All electrons are taken to have one mean free path λ, which isn't calculated. Correlations that make electrons heavier are left out."], "structure": {"cell": {"a": 3.947, "c": 7.863}, "sites": [["Pt", "1a", 0, 0, 0], ["Pt", "1b", 0, 0, 0.5], ["Pt", "4i", 0, 0.5, 0.2394], ["Cu", "1c", 0.5, 0.5, 0], ["In", "1d", 0.5, 0.5, 0.5]], "relaxed_in": "r²SCAN", "starting_structure": "a calculated one from the Alexandria database"}, "values": {"plasma_frequency_eV": 5.65, "rms_fermi_velocity_1e5_m_per_s": 4.34, "resistivity_times_mean_free_path_1e-16_ohm_m2": 7.28, "lowest_plasma_frequency_eV": 5.64, "highest_plasma_frequency_eV": 5.67, "resistivity_times_mean_free_path_along_best_axis_1e-16_ohm_m2": 7.26, "resistivity_times_mean_free_path_along_worst_axis_1e-16_ohm_m2": 7.32}, "ground_state": {"method": "r²SCAN", "program": "dft", "energy_above_hull_meV_per_atom": 27, "magnetic_order": "none"}, "notes_on_the_results": {"notes": ["The plasma frequency is 5.64 eV in the ab plane and 5.67 along c, with a root mean square of 5.65. On their own k-mesh, these sums have 0.99 states per eV and atom at the Fermi level.", "The resistivity times λ is 7.26 × 10⁻¹⁶ Ω m² in the ab plane and 7.32 along c, with a harmonic mean of 7.28."]}, "run_times": {"this_property": ["r²SCAN single point with band energies, 2 runs (8 atoms, 384 k-points): 14 s (bands at 72 k-points) and 18 s (bands at 168 k-points) on 4 vCPUs (AMD EPYC).", "r²SCAN single point with band energies, 3 runs (8 atoms, 384 k-points): from 10 s (bands at 405 k-points) to 16 s (bands at 320 k-points) on 16 vCPUs (AMD EPYC), summing to 40 s.", "BoltzTraP2, band interpolation and Boltzmann transport, 3 runs (8 atoms, 8 bands): from 6 s (72 irreducible k-points) to 8 s (405 irreducible k-points) on 4 vCPUs, summing to 22 s.", "Together these used 14 vCPU-minutes."]}}